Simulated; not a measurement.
{"formula": "Sn3As2S6", "space_group": "P-3", "property": "Seebeck coefficient against doping and temperature", "of": {"carriers": "holes"}, "method": {"name": "Boltzmann equation at a constant relaxation time, on r²SCAN's bands with spin–orbit coupling and without rVV10", "program": "The DFT code and BoltzTraP2 26.3.1", "known_error": "In our tests on 18 doped crystals with gaps under 1 eV in r²SCAN, it missed 76 measured coefficients by 24 μV/K in the median, and nine in ten by under 100."}, "notes": ["BoltzTraP2 interpolated the bands from 497 k-points that symmetry leaves distinct, and misses further points near the edges by about 3 meV.", "The undoped values hang on the gap, and the coefficient above all on the assumption that electrons and holes have the same relaxation time. At 300 K they hold only for a perfect crystal, since a real one's defects can outnumber so few carriers. At 300 K the coefficient can be tens of μV/K off, since the sums count no state over 18 kT from the Fermi level.", "Each mass is that of one parabolic band with as many holes and the same conductivity or Seebeck coefficient. Those are of the holes alone, and count the undoped crystal's own among them.", "The values without an axis are for grains of all orientations side by side.", "While one sign of carrier conducts, the coefficient depends on how the relaxation time changes with energy, and not on its length. The second set of values has scattering in proportion to the density of states, which in doped crystals missed measurements by more, nearly always falling short, and sometimes had the wrong sign.", "The highest power factor is sought among the dopings of 10¹⁷ to 10²¹ per cm³ that give the coefficient the carriers' own sign, and leave the Fermi level within 0.5 eV of the gap.", "Doping only moves the Fermi level in the static crystal's bands, which is crude at 10²¹ per cm³. Phonon drag and polarons are left out, and whether the crystal can be so doped or so heated isn't calculated."], "caution": "Some of these results are doubtful; see the notes after them.", "structure": {"cell": {"a": 6.926, "c": 6.605}, "sites": [["Sn", "1a", 0, 0, 0], ["Sn", "2d", "1/3", "2/3", 0.4071], ["As", "2d", "1/3", "2/3", 0.9042], ["S", "6g", 0.0921, 0.3578, 0.7272]], "relaxed_in": "r²SCAN+rVV10", "starting_structure": "a calculated one from the Alexandria database"}, "values": {"net_doping_per_cm3": [1e+18, 1e+19, 1e+20, 1e+21], "seebeck_coefficient_microvolt_per_K": {"300 K": [316, 138, 39, null], "600 K": [293, 217, 77, null], "900 K": [102, 199, 110, null]}, "seebeck_coefficient_with_scattering_by_density_of_states_microvolt_per_K": {"300 K": [264, 97, 16, null], "600 K": [328, 165, 36, null], "900 K": [248, 195, 57, null]}, "seebeck_coefficient_by_axis_microvolt_per_K": {"a": {"300 K": [315, 137, 38, null], "600 K": [298, 215, 75, null], "900 K": [113, 200, 108, null]}, "c": {"300 K": [318, 141, 41, null], "600 K": [279, 221, 81, null], "900 K": [79, 195, 116, null]}}, "conductivity_over_relaxation_time_1e18_per_ohm_m_s": {"300 K": [0.11, 1.0, 8.6, null], "600 K": [0.14, 0.99, 8.3, null], "900 K": [0.71, 1.2, 8.0, null]}, "conductivity_over_relaxation_time_by_axis_1e18_per_ohm_m_s": {"a": {"300 K": [0.12, 1.1, 8.8, null], "600 K": [0.15, 1.0, 8.6, null], "900 K": [0.73, 1.2, 8.2, null]}, "c": {"300 K": [0.093, 0.91, 8.0, null], "600 K": [0.13, 0.88, 7.8, null], "900 K": [0.67, 1.1, 7.6, null]}}, "undoped_seebeck_coefficient_microvolt_per_K": {"300 K": 254, "600 K": 124, "900 K": 78}, "undoped_seebeck_coefficient_with_scattering_by_density_of_states_microvolt_per_K": {"300 K": 781, "600 K": 384, "900 K": 254}, "undoped_seebeck_coefficient_by_axis_microvolt_per_K": {"a": {"300 K": 302, "600 K": 144, "900 K": 90}, "c": {"300 K": 146, "600 K": 80, "900 K": 52}}, "undoped_conductivity_over_relaxation_time_1e18_per_ohm_m_s": {"300 K": 0.00029, "600 K": 0.086, "900 K": 0.68}, "undoped_conductivity_over_relaxation_time_by_axis_1e18_per_ohm_m_s": {"a": {"300 K": 0.0003, "600 K": 0.089, "900 K": 0.7}, "c": {"300 K": 0.00027, "600 K": 0.08, "900 K": 0.65}}, "undoped_carriers_of_each_sign_per_cm3": {"300 K": 1900000000000000.0, "600 K": 6.3e+17, "900 K": 5.5e+18}, "fermi_level_below_the_valence_band_top_eV": {"300 K": [-0.03, 0.06, 0.27, null], "600 K": [-0.1, 0.02, 0.26, null], "900 K": [-0.08, -0.02, 0.24, null]}, "conductivity_mass_in_electron_masses": {"300 K": [0.26, 0.27, 0.33, null], "600 K": [0.28, 0.29, 0.34, null], "900 K": [0.3, 0.31, 0.35, null]}, "seebeck_mass_in_electron_masses": {"300 K": [0.25, 0.25, 0.28, null], "600 K": [0.26, 0.26, 0.29, null], "900 K": [0.27, 0.27, 0.29, null]}, "highest_power_factor_over_relaxation_time_1e10_W_per_m_K2_s": {"300 K": 2.0, "600 K": 5.5, "900 K": 9.9}, "doping_at_that_power_factor_per_cm3": {"300 K": 1e+19, "600 K": 3e+19, "900 K": 8e+19}, "seebeck_coefficient_at_that_power_factor_microvolt_per_K": {"300 K": 131, "600 K": 134, "900 K": 125}, "gap_of_these_bands_eV": 0.48}, "ground_state": {"method": "r²SCAN+rVV10", "program": "dft", "energy_above_hull_meV_per_atom": 156, "magnetic_order": "none"}, "notes_on_the_results": {"notes": ["The undoped crystal's own electrons and holes change the coefficient by 10 μV/K or more up to 10¹⁸ per cm³ at 600 K and up to 10¹⁹ at 900 K, and the second set's often at heavier doping and lower temperature too. Those values hang on the gap, and on giving electrons and holes the same relaxation time. r²SCAN usually makes a gap too narrow. HSE06 gives these bands a gap of 0.76 eV.", "The bands have a gap of 0.48 eV, against a gap of 0.51 eV without spin–orbit coupling.", "Within 0.3 eV of their top, the valence bands have maxima at Γ (one valley).", "A null Seebeck coefficient at one doping is where the Fermi level would lie over 0.5 eV beyond the gap, which wasn't calculated.", "The remaining notes are on the crystal's structure and ground state.", "In r²SCAN+rVV10, a gap as narrow as this crystal's is often half the real one, or less."]}, "run_times": {"this_property": ["r²SCAN single point, 2 runs (11 atoms): 8 s (4×4×4 k-mesh) and 10 s (150 k-points) on 4 vCPUs (AMD EPYC).", "r²SCAN single point with band energies (11 atoms, 96 k-points, bands at 91 k-points): 8 s on 16 vCPUs (AMD EPYC).", "r²SCAN single point with band energies, 2 runs (11 atoms, 96 k-points): 10 s (bands at 21 k-points) and 15 s (bands at 47 k-points) on 4 vCPUs (AMD EPYC).", "r²SCAN+SOC single point with band energies, 4 runs (11 atoms, 81 k-points): from 12 s (bands at 18 k-points) to 88 s (bands at 275 k-points) on 16 vCPUs (Intel Xeon), summing to 3.0 min.", "BoltzTraP2, band interpolation and Boltzmann transport (11 atoms, 7 bands, 497 irreducible k-points): 13 s on 4 vCPUs (Intel Xeon).", "BoltzTraP2, band interpolation and search for valleys (11 atoms, 7 bands, 497 irreducible k-points): 13 s on 4 vCPUs (Intel Xeon).", "Together these used 55 vCPU-minutes."]}}